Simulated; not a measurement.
{"formula": "Rb4PbO3", "space_group": "Pbca", "property": "effective masses", "method": {"name": "r²SCAN without spin–orbit coupling or phonons, as the bare bands' conductivity masses, averaged over each edge's carriers at 300 K", "program": "The DFT code and BoltzTraP2 26.3.1", "known_error": "We have no test on bands as narrow as its holes', whose masses depend strongly on the functional, and whose real carriers often hop as small polarons, while in our tests the electrons' masses of 12 semiconductors were 8% off HSE06's."}, "notes": ["A carrier's mass is the harmonic mean over directions.", "The distance to the next band is the least at one k-point, among the states within 0.1 eV of the edge.", "A density-of-states mass gives the effective density of states at 300 K, and can lie under the conductivity mass where a band isn't parabolic.", "Coordinates of k are in the reciprocal axes of the conventional cell.", "The remaining notes are on the crystal's structure and ground state.", "The gap in r²SCAN is typically 20 to 30% too narrow, by our tests."], "caution": "Some of these results are doubtful; see the notes after them.", "structure": {"cell": {"a": 6.802, "b": 11.917, "c": 19.752}, "sites": [["Rb", "8c", 0.0449, 0.1184, 0.2017], ["Rb", "8c", 0.1269, 0.6718, 0.653], ["Rb", "8c", 0.2292, 0.1895, 0.4438], ["Rb", "8c", 0.2483, 0.0569, 0.0353], ["Pb", "8c", 0.1113, 0.5645, 0.8476], ["O", "8c", 0.0373, 0.5987, 0.1574], ["O", "8c", 0.043, 0.1451, 0.5683], ["O", "8c", 0.1225, 0.0152, 0.9005]], "relaxed_in": "r²SCAN", "starting_structure": "a measured one from the Crystallography Open Database"}, "values": {"electron_mass_mₑ": 0.93, "electron_masses_by_direction_mₑ": {"along a": 0.71, "along c": 1.1, "along b": 1.1}, "electron_density_of_states_mass_mₑ": 1.6, "effective_density_of_conduction_states_at_300_K_per_cm3": 4.9e+19, "conduction_bottom_at": "near k = (0.29, 0, 0)", "distance_to_the_next_conduction_band_eV": 0.0, "hole_mass_mₑ": 4.5, "hole_masses_by_direction_mₑ": {"along c": 2.5, "along a": 6.3, "along b": 8.6}, "hole_density_of_states_mass_mₑ": 3.8, "effective_density_of_valence_states_at_300_K_per_cm3": 1.9e+20, "valence_top_at": "Γ", "distance_to_the_next_valence_band_eV": 0.0}, "ground_state": {"method": "r²SCAN", "program": "dft", "energy_above_hull_meV_per_atom": 0, "magnetic_order": "none"}, "notes_on_the_results": {"notes": ["A check of the slopes at some points suggests that the interpolation makes the holes about 13% too heavy."]}, "run_times": {"this_property": ["r²SCAN single point with band energies, 7 runs (64 atoms, 6 k-points): from 23 s (bands at 1 k-point) to 18 min (bands at 320 k-points) on 16 vCPUs (Intel Xeon), summing to 50 min.", "BoltzTraP2, band interpolation and Boltzmann transport (64 atoms, 16 bands, 518 irreducible k-points): 6 s on 4 vCPUs (AMD EPYC).", "Together these used 13 vCPU-hours."]}}